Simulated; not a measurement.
{"formula": "FeAu3O6", "space_group": "C2/m", "property": "relaxed structure and formation energy", "method": {"name": "r²SCAN+U (U = 2.5 eV on Fe)", "program": "our DFT code", "known_error": "On oxides and halides with a U in our tests, it missed measured formation enthalpies by 0.03 eV per atom and volumes by 1% on average. Its competing phases and elements may have used any of our builds. Put on one zero, their energies agreed within 0.13 meV per atom in nine of ten, but about one magnetic run in fifty ended in another state."}, "notes": ["A learned potential took the relaxation's first steps, and DFT finished it. No distortion of lower symmetry was looked for, except any that an order of spins or orbitals brings, so the crystal may be unstable against one.", "The values with spin–orbit coupling rest on a further run, with no atom moved and the spins started along c. All the others leave it out. In our tests on six compounds, our DFT code and VASP differed by 0.01 eV per atom on average in the coupling's effect on the formation energy.", "The hull is built from a list of measured and predicted phases of these elements, in the same method. Most of those were relaxed by a learned potential and then loosely by DFT, which in a few left the potential's cell as it was.", "The energies of the metals with a U, and of O₂, F₂ and Cl₂, each have a shift that is fitted to measured formation enthalpies.", "A label such as Au1 counts that element's sites, in the structure's order.", "The formation energy is relative to Fe's fitted energy, fcc Au and O₂'s fitted energy.", "Our list of phases has no other structure of this formula, so none was compared.", "Its gap is called direct or indirect in the zone of the magnetic cell, which is twice as large as the crystal's primitive cell and folds its bands.", "In our tests on oxides, the gap in r²SCAN with a U missed measured ones by 0.5 eV on average, and was about as often too wide as too narrow.", "r²SCAN+U can choose the wrong magnetic order, or give one to a crystal that really has none."], "structure": {"cell": {"a": 9.36, "b": 6.309, "c": 4.382, "beta": 90.78}, "sites": [["Fe", "2a", 0, 0, 0], ["Au", "2b", 0, 0.5, 0], ["Au", "4f", 0.25, 0.25, 0.5], ["O", "4i", 0.1721, 0, 0.7172], ["O", "8j", 0.0837, 0.2486, 0.217]], "relaxed_in": "r²SCAN+U (U = 2.5 eV on Fe)", "before_relaxation": {"source": "a guess, made by putting other elements into another crystal's structure, and relaxing or resizing it with learned potentials", "space_group": "C2/m", "cell": {"a": 9.319, "b": 6.341, "c": 4.417, "beta": 91}, "sites": [["Fe", "2a", 0, 0, 0], ["Au", "2b", 0, 0.5, 0], ["Au", "4f", 0.25, 0.25, 0.5], ["O", "4i", 0.1688, 0, 0.7078], ["O", "8j", 0.0858, 0.2477, 0.2098]]}}, "values": {"formation_energy_eV_per_atom": -0.613, "energy_above_hull_meV_per_atom": 0, "band_gap_eV": 1.06, "gap_is_direct": false, "least_direct_gap_eV": 1.15, "density_g_per_cm3": 9.53, "volume_Å3_per_atom": 12.94, "magnetic_order": "antiferromagnetic", "kind_of_order_is_decided_in_this_method": true, "net_moment_μB_per_formula_unit": 0.0, "formation_energy_with_spin_orbit_eV_per_atom": -0.64, "band_gap_with_spin_orbit_eV": 1.09, "dimensions_of_bonding": 3, "is_polar": false, "nearest_neighbours_Å": {"Au–O": 1.98, "Fe–O": 1.99}, "neighbours": {"Fe": "6 O (4 at 1.99 and 2 at 2.05 Å) [FeO₆ octahedron, angles 76 to 104°]", "Au1": "4 O at 2.00 Å [AuO₄ square, angles 75 to 105°]", "Au2": "4 O (2 at 1.98 and 2 at 1.99 Å) [AuO₄ square]", "O1": "2 Au at 1.99 Å and 1 Fe at 2.05 Å", "O2": "2 Au at 1.98 and 2.00 Å and 1 Fe at 1.99 Å"}, "shortest_distances_of_other_pairs_Å": {"Fe–Au": 3.15, "Au–Au": 3.15}, "lowest_mixture_of_other_formulas": [{"formula": "Au2O3", "space_group": "Fdd2", "share_of_atoms": 0.75, "formation_energy_eV_per_atom": -0.233, "structure_is_from": "the Materials Project"}, {"formula": "Fe2O3", "space_group": "R-3c", "share_of_atoms": 0.25, "formation_energy_eV_per_atom": -1.703, "structure_is_from": "the Materials Project"}], "energy_above_that_mixture_meV_per_atom": -13}, "notes_on_the_results": {"notes": ["Through its 6 O, Fe shares edges with 2 Au, and corners with 8 Au. Through its 4 O, Au1 shares edges with 2 Fe, and corners with 4 Au (Au–O–Au 126°). Through its 4 O, Au2 shares corners with 4 Fe and 4 Au (Au–O–Au 105 to 126°).", "The relaxed crystal is itself among the listed phases, one built by analogy with a form of MnPt₃O₆.", "Occupations of the d shells' natural orbitals, out of 1 for each spin, with U = 2.5 eV on Fe: Fe, majority 1.00, 0.99 × 2, 0.98 × 2 and minority 0.24 × 2, 0.13, 0.12, 0.05."]}, "run_times": {"relaxation_and_ground_state": ["The learned potential PET-OMat, first guess at the structure, which DFT may not use (10 atoms): 10 s on 4 vCPUs (AMD EPYC).", "Our DFT code, r²SCAN+U single point, 7 runs (10 atoms): from 7 s to 17 s (both of those: 72 k-points, spin-polarised) on 4 vCPUs, summing to 93 s.", "Our DFT code, r²SCAN+U single point, 9 runs (spin-polarised): from 7 s (10 atoms, 240 k-points, light settings) to 16 s (20 atoms, 120 k-points, light settings) on 16 vCPUs (AMD EPYC), summing to 1.8 min.", "Our DFT code, r²SCAN+U relaxation, 3 runs (spin-polarised): from 14 s (20 atoms, 48 k-points, 5 steps) to 20 s (10 atoms, 288 k-points, 7 steps) on 16 vCPUs (AMD EPYC), summing to 50 s.", "Our DFT code, r²SCAN+U search for the lowest filling of the orbitals (10 atoms, 36 k-points, spin-polarised, light settings): 11 s on 4 vCPUs (AMD EPYC).", "Our DFT code, r²SCAN+U single point with band energies, 4 runs (20 atoms, spin-polarised): from 10 s (30 k-points, bands at 12 k-points) to 31 s (144 k-points, bands at 88 k-points) on 16 vCPUs (AMD EPYC), summing to 80 s.", "Our DFT code, r²SCAN+U+SOC single point with band energies (20 atoms, 30 k-points, bands at 12 k-points): 1.8 min on 16 vCPUs (AMD EPYC).", "Together these used 1.7 vCPU-hours."]}}